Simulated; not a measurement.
{"series": "The residual resistivity of amorphous Mo–C", "what_changes": "the share of C", "about": "These values are gathered from the members' own records, and the series may have further members that aren't given here. A pair of members is compared in the methods that have both. The methods disagree on it if two put it in opposite orders, each by more than any stated margin, and it's otherwise too close to tell if one is within that margin. Signs are counted likewise. A percentage is null where the mean size is within the margin. Agreement between methods doesn't show that they're right.", "quantities": [{"quantity": "the residual resistivity, in µΩ·cm", "methods_and_checks": ["The Kubo–Greenwood formula on plane-wave DFT in VASP, with our own extrapolation from an added scattering rate η to none, in three glasses of about 140 atoms that a learned potential quenched, with their atoms at rest after relaxations by a learned potential and then PBEsol. The cells' scatter leaves a value unsure by several per cent or more, in all the methods alike, so close members' order is unsure. We haven't tested the size of the glass's cell, or the speed of its quench. This method missed its lab check on glasses. r²SCAN (or PBEsol, for one with moments) was off by a factor of 1.5 on average, where our limit for passing is 1.35, against the measured resistivities of 14 amorphous alloys of transition metals with Si, Al or N. It was too low for 12 of them, and sevenfold too low for the richest in Si. It also put two of Ti with Si in the wrong order, among three pairs that differ only in composition. All were of two elements, only one had N, and none had Cu, Ru, Rh, Ir, B, C, O or two transition metals."], "members": [{"member": "20.0 at.% C", "r²SCAN": 122.0, "PBEsol": 118.0, "LDA": 116.0}, {"member": "35.0 at.% C", "note": "Up to 8 of a cell's light atoms ended within 1.6 Å of another, and so are bonded to each other. A glass began to crystallise in its first quench, and was cooled again faster.", "r²SCAN": 139.0, "PBEsol": 135.0, "LDA": 135.0}], "agreement": {"margin": 10.0, "all methods": {"on_each_member's_sign": {"agree": 2, "disagree": 0}, "on_each_pair's_order": {"agree": 1, "disagree": 0}}, "PBEsol against r²SCAN": {"on_each_member's_sign": {"agree": 2, "disagree": 0}, "on_each_pair's_order": {"agree": 1, "disagree": 0}, "mean_difference": -4.0, "mean_absolute_difference_as_percent_of_the_mean_size": 3.1, "mean_absolute_difference_in_changes_between_members_as_percent_of_their_mean_size": 0.0}, "LDA against r²SCAN": {"on_each_member's_sign": {"agree": 2, "disagree": 0}, "on_each_pair's_order": {"agree": 1, "disagree": 0}, "mean_difference": -5.0, "mean_absolute_difference_as_percent_of_the_mean_size": 3.8, "mean_absolute_difference_in_changes_between_members_as_percent_of_their_mean_size": 11.8}}}]}